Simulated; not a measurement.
{"formula": "CH10AlFN2O6P2", "space_group": "Cmcm", "property": "point defect", "of": {"defect": "F vacancy"}, "method": {"name": "HSE06 supercell at one k-point, with the atoms held where r²SCAN+rVV10 left them after a search in PBEsol, and corrected for its size", "program": "VASP 6.6.1, with our DFT code for the band gap and the permittivities, and pydefect 0.10.1 for the correction", "known_error": "Seven anion vacancies' levels were 0.5 eV from measured ones on average."}, "notes": ["Charges from +1 to −1 were calculated, in a supercell of 92 atoms whose images lie 9.1 Å apart. There, at one mean-value k-point, away from Γ, VASP relaxed seven defect structures with PBEsol, and then, with r²SCAN+rVV10, the best at each charge that the defect held. A relaxation stops, often at its first step in the second functional, once it is predicted to gain under 4 meV more in the first or 8 meV in the second, and that gain is counted. One that runs out of steps may have up to 50 meV left. The size correction (after Kumagai and Oba) uses a static permittivity of 4.6 to 5.6 by axis.", "The remaining notes are on the crystal's structure and ground state.", "The gap in r²SCAN+rVV10 is typically 20 to 30% too narrow, by our tests."], "caution": "Some of these results are doubtful; see the notes after them.", "values": {"host_band_gap_eV": 7.34, "stable_charges": [1, 0, -1], "further_charges_may_be_stable": true, "transition_levels": [{"charges": "+1/0", "above_valence_band_eV": 5.51, "below_conduction_band_eV": 1.83}, {"charges": "0/-1", "above_valence_band_eV": 5.91, "below_conduction_band_eV": 1.43}]}, "structure": {"cell": {"a": 16.613, "b": 7.374, "c": 7}, "sites": [["N", "8g", 0.1782, 0.238, 0.25], ["H", "8f", 0, 0.5167, 0.6261], ["H", "8g", 0.1764, 0.3792, 0.25], ["H", "8g", 0.2373, 0.1919, 0.25], ["H", "16h", 0.1477, 0.1944, 0.1301], ["Al", "4a", 0, 0, 0], ["C", "4c", 0, 0.5726, 0.25], ["P", "8g", 0.0885, 0.7166, 0.25], ["O", "8g", 0.1652, 0.6086, 0.25], ["O", "16h", 0.0807, 0.1639, 0.5701], ["F", "4c", 0, 0.0935, 0.25]], "relaxed_in": "r²SCAN+rVV10", "starting_structure": "a measured one from the Crystallography Open Database"}, "ground_state": {"method": "r²SCAN+rVV10", "program": "our DFT code", "energy_above_hull_meV_per_atom": 0, "magnetic_order": "none"}, "notes_on_the_results": {"notes": ["VASP then ran HSE06 on three of the defect's structures and on the perfect cell, with the atoms held. Those are the states that were stable in r²SCAN or might become so, and the hybrid hasn't tested any other charge. The valence-band top is the perfect cell's highest level, moved by r²SCAN's step from its k-point to the true top, and the gap of 7.3 eV is HSE06's by our DFT code.", "As the Fermi level rises through the gap, the defect's charge goes from +1 to 0, then −1. (+1/0) lies 5.51 eV above the valence-band top and 1.83 eV below the conduction-band bottom. (0/−1) lies 5.91 eV above the valence-band top and 1.43 eV below the conduction-band bottom.", "Counting from the valence-band top, the study from r²SCAN+rVV10's energies, in the same gap, has (+1/0) at 5.33 eV; (0/−1) at 5.96 eV.", "At a charge of +1, its 2 nearest Al (at first 1.88 Å away) move about 0.3 Å outwards. At a charge of 0, with one unpaired electron and 45% of the atoms' spin on two Al, its 2 nearest Al (at first 1.88 Å away) move by under 0.05 Å on average. At a charge of −1, its 2 nearest Al (at first 1.88 Å away) move about 0.4 Å inwards.", "At a charge of +1, HSE06 leaves a force of 1.5 eV/Å, net of any in the perfect cell, on an atom, so that state might gain up to some tenths of an eV by relaxing.", "The study in r²SCAN has these doubts, which the hybrid hasn't tested. With the Fermi level at the conduction-band bottom, O on F's site and a distant vacancy of O together cost 1.5 eV less, so there this vacancy may turn into such a pair.", "HSE06 often makes so wide a gap too narrow, by a few tenths of an eV or, in the widest, by over 2 eV, so levels may lie further from one edge or both than is given, and one just inside the true gap may be missed."]}, "run_times": {"this_property": ["Our DFT code, r²SCAN single point (46 atoms, 24 k-points): 11 s on 4 vCPUs (AMD EPYC).", "Our DFT code, r²SCAN single point (46 atoms, 90 k-points): 11 s on 16 vCPUs (AMD EPYC).", "Our DFT code, r²SCAN single point with band energies, 2 runs (46 atoms, 24 k-points): 8 s (bands at 18 k-points) and 11 s (bands at 33 k-points) on 16 vCPUs (AMD EPYC).", "Our DFT code, HSE06 single point with band energies (46 atoms, 3×3×3 k-mesh, bands at 2 k-points): 2.1 min on 16 vCPUs (AMD EPYC).", "Our DFT code, r²SCAN single point with band energies (46 atoms, 48 k-points, bands at 4 k-points): 8 s on 16 vCPUs (AMD EPYC).", "Our DFT code, r²SCAN DFPT Γ-point phonons, permittivity and Born charges with their ground state (46 atoms, 24 k-points, further k-points of its own for the field's response): 65 s on 16 vCPUs (AMD EPYC).", "pydefect, finite-size charge corrections, 8 runs: 3 to 5 s each on 4 vCPUs, summing to 29 s.", "Its runs, timed or not, include those on the perfect crystal, and the semilocal search for the defect's structures."]}}